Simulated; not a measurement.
{"formula": "BiGeF5", "space_group": "P1", "property": "Seebeck coefficient against doping and temperature", "of": {"carriers": "electrons"}, "method": {"name": "Boltzmann equation at a constant relaxation time, on r²SCAN's bands with spin–orbit coupling", "program": "The DFT code and BoltzTraP2 26.3.1", "known_error": "In our only tests with gaps over 1 eV in r²SCAN, on three oxides and TiCoSb, whose gaps reach 2.2 eV, it fell short of all 14 measured coefficients, typically by a third."}, "notes": ["BoltzTraP2 interpolated the bands from 384 k-points that symmetry leaves distinct, and misses further points near the edges by about 1 meV.", "Each mass is that of one parabolic band with as many electrons and the same conductivity or Seebeck coefficient.", "The values without an axis are for grains of all orientations side by side. In so low a symmetry the axes are the conductivity's principal ones, which are found anew at each doping and temperature.", "While one sign of carrier conducts, the coefficient depends on how the relaxation time changes with energy, and not on its length. The second set of values has scattering in proportion to the density of states, which in doped crystals missed measurements by more, nearly always falling short, and sometimes had the wrong sign.", "The highest power factor is sought among the dopings of 10¹⁷ to 10²¹ per cm³ that give the coefficient the carriers' own sign, and leave the Fermi level within 0.5 eV of the gap.", "Doping only moves the Fermi level in the static crystal's bands, which is crude at 10²¹ per cm³. Phonon drag and polarons are left out, and whether the crystal can be so doped or so heated isn't calculated.", "The remaining notes are on the crystal's structure and ground state.", "Without spin–orbit coupling, the gap in r²SCAN of a compound of Pb, Bi or Po can be far wider than the real one, as it is in PbTe and Bi₂Te₃.", "With spin–orbit coupling a gap in r²SCAN is usually too narrow, so it needn't be nearer the real one than the gap without."], "caution": "The crystal's structure or ground state is in some doubt; see the notes after the results.", "values": {"net_doping_per_cm3": [1e+18, 1e+19, 1e+20, 1e+21], "seebeck_coefficient_microvolt_per_K": {"300 K": [-621, -424, -235, -77], "600 K": [-704, -506, -309, -118], "900 K": [-740, -542, -344, -148]}, "seebeck_coefficient_with_scattering_by_density_of_states_microvolt_per_K": {"300 K": [-536, -339, -157, -36], "600 K": [-646, -448, -254, -89], "900 K": [-706, -508, -312, -133]}, "seebeck_coefficient_by_axis_microvolt_per_K": {"best conducting": {"300 K": [-629, -432, -242, -82], "600 K": [-709, -511, -314, -121], "900 K": [-743, -545, -347, -149]}, "second": {"300 K": [-597, -400, -209, -56], "600 K": [-682, -484, -288, -124], "900 K": [-741, -543, -347, -164]}, "third": {"300 K": [-622, -425, -238, -77], "600 K": [-706, -507, -309, -95], "900 K": [-724, -526, -326, -118]}}, "conductivity_over_relaxation_time_1e18_per_ohm_m_s": {"300 K": [0.012, 0.12, 1.2, 8.5], "600 K": [0.0085, 0.085, 0.83, 6.6], "900 K": [0.0065, 0.065, 0.64, 5.4]}, "conductivity_over_relaxation_time_by_axis_1e18_per_ohm_m_s": {"best conducting": {"300 K": [0.024, 0.24, 2.3, 18], "600 K": [0.018, 0.17, 1.7, 14], "900 K": [0.014, 0.14, 1.3, 11]}, "second": {"300 K": [0.0083, 0.083, 0.75, 4.0], "600 K": [0.0047, 0.046, 0.44, 3.2], "900 K": [0.0034, 0.034, 0.33, 2.8]}, "third": {"300 K": [0.0048, 0.048, 0.45, 3.3], "600 K": [0.0034, 0.034, 0.33, 2.5], "900 K": [0.0025, 0.025, 0.25, 1.9]}}, "fermi_level_above_the_conduction_band_bottom_eV": {"300 K": [-0.12, -0.06, 0.0, 0.1], "600 K": [-0.31, -0.19, -0.07, 0.08], "900 K": [-0.52, -0.34, -0.16, 0.05]}, "conductivity_mass_in_electron_masses": {"300 K": [2.3, 2.3, 2.4, 3.3], "600 K": [3.3, 3.3, 3.4, 4.3], "900 K": [4.3, 4.3, 4.4, 5.3]}, "seebeck_mass_in_electron_masses": {"300 K": [2.7, 2.7, 2.8, 2.7], "600 K": [2.5, 2.5, 2.5, 2.2], "900 K": [2.3, 2.3, 2.2, 2.0]}, "highest_power_factor_over_relaxation_time_1e10_W_per_m_K2_s": {"300 K": 7.7, "600 K": 11, "900 K": 13}, "doping_at_that_power_factor_per_cm3": {"300 K": 3e+20, "600 K": 4e+20, "900 K": 6e+20}, "seebeck_coefficient_at_that_power_factor_microvolt_per_K": {"300 K": -156, "600 K": -184, "900 K": -190}, "gap_of_these_bands_eV": 3.51}, "structure": {"cell": {"a": 4.938, "b": 6.8, "c": 7.163, "alpha": 97.31, "beta": 107.9, "gamma": 93.8}, "sites": [["Bi", "1a", 0, 0, 0], ["Bi", "1a", 0.4874, 0.4942, 0.0231], ["Ge", "1a", 0.1819, 0.736, 0.4634], ["Ge", "1a", 0.7424, 0.2378, 0.561], ["F", "1a", 0.0941, 0.2777, 0.7887], ["F", "1a", 0.1046, 0.9684, 0.3376], ["F", "1a", 0.0682, 0.8384, 0.6738], ["F", "1a", 0.1177, 0.6597, 0.0518], ["F", "1a", 0.3078, 0.3032, 0.1862], ["F", "1a", 0.5937, 0.4268, 0.6988], ["F", "1a", 0.6308, 0.0429, 0.6954], ["F", "1a", 0.6102, 0.8367, 0.9966], ["F", "1a", 0.7506, 0.2293, 0.0717], ["F", "1a", 0.7841, 0.6256, 0.3326]], "relaxed_in": "r²SCAN", "starting_structure": "a calculated one from the Alexandria database"}, "ground_state": {"method": "r²SCAN", "program": "dft", "energy_above_hull_meV_per_atom": 47, "magnetic_order": "none"}, "notes_on_the_results": {"notes": ["The bands have a gap of 3.51 eV, against a gap of 4.53 eV without spin–orbit coupling.", "Within 0.3 eV of their bottom, the conduction bands have minima at a point near k = (−0.38, 0.48, 0.42) (2 valleys, in one spin–orbit branch). Here k is in the reciprocal axes of the conventional cell. Valleys with a barrier of under 15 meV between them count as one. Where the coupling parts the spins, a valley that is named for a point may lie beside it.", "The remaining notes are on the crystal's structure and ground state.", "The crystal's relaxation moved far from the starting structure."]}, "run_times": {"this_property": ["r²SCAN+SOC single point with band energies, 4 runs (14 atoms, 45 k-points): from 48 s (bands at 14 k-points) to 1.9 min (bands at 154 k-points) on 16 vCPUs (Intel Xeon), summing to 5.2 min.", "BoltzTraP2, band interpolation and Boltzmann transport (14 atoms, 10 bands, 384 irreducible k-points): 7 s on 4 vCPUs (Intel Xeon).", "BoltzTraP2, band interpolation and search for valleys (14 atoms, 10 bands, 384 irreducible k-points): 5 s on 4 vCPUs (Intel Xeon).", "Together these used 84 vCPU-minutes."]}}